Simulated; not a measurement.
{"formula": "C10H8O2", "space_group": "P-1", "property": "effective masses", "method": {"name": "r²SCAN+rVV10 without spin–orbit coupling or phonons, as the bare bands' conductivity masses, averaged over each edge's carriers at 300 K", "program": "The DFT code and BoltzTraP2 26.3.1"}, "notes": ["A carrier's mass is the harmonic mean over directions.", "The distance to the next band is the least at one k-point, among the states within 0.1 eV of the edge.", "Values are capped at 50 mₑ. A heavier mass is only rough, and the interpolation's noise can make it far too light.", "Coordinates of k are in the reciprocal axes of the conventional cell.", "The remaining notes are on the crystal's structure and ground state.", "In a crystal of molecules, the gap in r²SCAN+rVV10 was typically 35 to 45% narrower than by G₀W₀ in our tests."], "caution": "Some of these results are doubtful; see the notes after them.", "structure": {"cell": {"a": 6.291, "b": 6.433, "c": 8.75, "alpha": 81.59, "beta": 78, "gamma": 84.79}, "sites": [["C", "2i", 0.0081, 0.4363, 0.1625], ["C", "2i", 0.1493, 0.3138, 0.0364], ["C", "2i", 0.1584, 0.6137, 0.1411], ["C", "2i", 0.2088, 0.4865, 0.897], ["C", "2i", 0.2081, 0.155, 0.5416], ["C", "2i", 0.2713, 0.6421, 0.992], ["C", "2i", 0.2606, 0.0642, 0.6785], ["C", "2i", 0.4114, 0.1844, 0.4151], ["C", "2i", 0.435, 0.7943, 0.4742], ["C", "2i", 0.4947, 0.9749, 0.341], ["H", "2i", 0.0266, 0.6531, 0.7205], ["H", "2i", 0.0454, 0.2063, 0.5236], ["H", "2i", 0.1743, 0.6991, 0.2354], ["H", "2i", 0.1477, 0.029, 0.7892], ["H", "2i", 0.3349, 0.4362, 0.8017], ["H", "2i", 0.3906, 0.7583, 0.9467], ["H", "2i", 0.4041, 0.3192, 0.3247], ["H", "2i", 0.4266, 0.9675, 0.2373], ["O", "2i", 0.2184, 0.1326, 0.0503], ["O", "2i", 0.3105, 0.6596, 0.4826]], "relaxed_in": "r²SCAN+rVV10", "starting_structure": "a measured one from the Crystallography Open Database"}, "values": {"electron_mass_mₑ": 4.6, "electron_masses_by_direction_mₑ": {"at 3° from b": 1.8, "at 9° from a": 11, "normal to the ab plane": "over 50"}, "electron_density_of_states_mass_mₑ": 7.2, "effective_density_of_conduction_states_at_300_K_per_cm3": 4.9e+20, "conduction_bottom_at": "Γ", "distance_to_the_next_conduction_band_eV": 0.07, "hole_mass_mₑ": 12, "hole_masses_by_direction_mₑ": {"at 14° from [110]": 6.7, "at 10° from [1−10]": 12, "at 9° from the normal to the ab plane": 36}, "hole_density_of_states_mass_mₑ": 16, "effective_density_of_valence_states_at_300_K_per_cm3": 1.6e+21, "valence_top_at": "near k = (−0.36, 0.13, 0.02)", "distance_to_the_next_valence_band_eV": 0.01}, "ground_state": {"method": "r²SCAN+rVV10", "program": "dft", "energy_above_hull_meV_per_atom": 319, "magnetic_order": "none"}, "notes_on_the_results": {"notes": ["Electrons, whose edge lies at Γ: 1.80 mₑ at 3° from b, 11.3 at 9° from a and 620 normal to the ab plane, with a harmonic mean of 4.65. Their density-of-states mass, with all bands and valleys, is 7.20 mₑ. At the edge's own wavevector, the next band lies 0.16 eV higher. Among the states within 0.1 eV of the edge, that vertical distance falls to about 0.07 eV.", "HSE06 puts the conduction bottom at zone-boundary point k = (0, 0, 0.5), so the electrons' masses may differ from these.", "HSE06 puts the valence top at zone-boundary point k = (0.5, 0.5, 0), so the holes' masses may differ from these.", "The remaining notes are on the crystal's structure and ground state.", "Its volume ends 8% smaller than in the measured structure from which it began. The calculation leaves out thermal and zero-point expansion."], "on_the_method": {"known_error": "We have no test on crystals of molecules or on bands as narrow as its electrons' and holes', whose masses depend strongly on the functional, and whose real carriers often hop as small polarons."}}, "run_times": {"this_property": ["r²SCAN+rVV10 single point with band energies, 6 runs (40 atoms, 32 k-points): from 7 s (bands at 2 k-points) to 23 s (bands at 320 k-points) on 16 vCPUs (AMD EPYC), summing to 86 s.", "BoltzTraP2, band interpolation and Boltzmann transport (40 atoms, 9 bands, 415 irreducible k-points): 11 s on 4 vCPUs (AMD EPYC).", "Together these used 24 vCPU-minutes."]}}